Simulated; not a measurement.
{"material": "amorphous SiO₂/largely crystalline HfO₂ with an oxide layer of 75% U and 25% B", "family": "dipole layers between amorphous silica and largely crystalline hafnia", "design": {"dopant": "U", "codopant": "B", "share": 25}, "added_cations_1e14_per_cm2": {"B": 1.81, "U": 5.44}, "method": "Learned potentials made this structure. NEP89 quenched the two films, and PET-MAD relaxed them, and then, with every mass set to 25 u, melted the middle of the stack at 5000 K, held it at 3200 K for 4.5 ps, cooled it to 1400 K in 9 ps and then to 100 K, and relaxed it. r²SCAN at 500 eV (PAW, Γ point, dipole correction) then relaxed it for up to 12 steps, towards 0.12 eV/Å. Atoms tagged 0 stayed where the potentials put them, and those tagged 2 moved as one body. The undoped stacks' and crystalline oxides' values were calculated beforehand in the DFT code, with the same PAW files. A threshold shift is the vacuum step of a blank, which is the same stack with a layer of HfO₂, less this stack's.", "check_against_measurements": "This method missed its check: for six elements, differences between mean shifts were 0.32 V off, where 0.25 was allowed and predicting no change gives 0.44. That supports a large change's direction, and not its size. The other quantities are unchecked. No measured shift was compared for B. No measured shift was compared for U.", "limits": "There is no silicon channel, gate metal or fixed charge, and the layer was put at the interface by hand. The potentials have no explicit long-range electrostatics. PET-MAD's energies favour large dipoles more than r²SCAN's do, so it probably exaggerates differences between layers. The slab's free faces can set its gap. The melt's height is fixed by an assumed volume for each oxide, which the added thickness mostly repeats.", "note": "This is one small glass. Its step scatters from glass to glass by 0.6 to 1.2 V, depending on the layer, so only the mean of many is a prediction. A state's shares are as the DFT code divides it among the atoms, and another division would give other shares.", "zero_of_the_shifts": "The blank only adds HfO₂ to HfO₂, which should shift nothing, yet its vacuum step lies 0.26 ± 0.05 V from that of the stack with no layer, for an unknown cause. So the zero of these shifts is unsure by about that much, and those from the blank were mostly more negative than the measured ones.", "threshold_shift_of_all_cells_V": {"mean": -0.336, "standard_error": 0.064, "cells": 117, "mean_from_the_stack_with_no_layer": -0.076}, "r2SCAN": {"vacuum_step_hafnia_less_silica_eV": -0.931, "slab_gap_eV": 1.292, "highest_filled_state_shares": {"O": 0.95, "Si": 0.0, "Hf": 0.05, "U": 0.0, "B": 0.0}, "lowest_empty_state_shares": {"O": 0.11, "Si": 0.0, "Hf": 0.0, "U": 0.88, "B": 0.0}, "threshold_shift_V": -0.692, "largest_force_left_eV_per_angstrom": 1.781, "dopants": {"B": {"effective_coordination_number": 2.94, "oxygen_bond_angstrom": 1.376, "share_of_its_oxygens_on_Si": 0.5, "share_of_its_oxygens_on_Hf": 0.33}, "U": {"effective_coordination_number": 4.76, "oxygen_bond_angstrom": 2.052, "share_of_its_oxygens_on_Si": 0.16, "share_of_its_oxygens_on_Hf": 0.61}}, "Si_O_Si_bridges": 43, "oxygens_on_one_Si": 10, "O_O_bonds": 0}, "structure_from_the_learned_potentials": {"cell_angstrom": [10.5, 10.5, 30.0], "elements": "O Si O Si O O O Si Si Si Si O O O O O O O Si O O O O O O O O Si Si O O O Si Si Si Si O O O O O Si O Si Si O O Si O O O Si Si Si O O Si O O O O O O O O O O Si Si O O Si O O O O Hf O Hf O Hf O O O O O O O Hf O O O O Hf O Hf Hf Hf Hf Hf O O O O O O O O Hf Hf O O O O O O O O Hf Hf O O Hf O Hf O O Hf O Hf O Hf O O Hf O Hf O Hf Hf O Hf O O O U U O U O O B O O O O O O U O O O O U B O O U O O O O O", "tags": "11100011011101111000110011011101001011001111000111100000000100000100000112211211111112122112122122112222121111211122211212222222211211212212112211111111111111111111111111111", "positions_angstrom": [[5.114, 7.464, 13.123], [2.158, 5.341, 11.336], [6.265, 2.82, 9.432], [8.991, 2.382, 6.372], [5.299, 9.043, 7.272], [9.316, 6.219, 5.286], [2.216, 0.599, 13.268], [8.739, 0.962, 11.69], [4.609, 7.704, 7.855], [3.176, 8.255, 10.379], [3.023, 4.807, 14.167], [2.032, 0.961, 10.74], [9.418, 9.768, 7.634], [5.889, 4.045, 11.634], [7.05, 5.384, 9.697], [5.457, 7.0, 15.424], [4.515, 4.97, 9.526], [3.86, 3.095, 8.16], [1.38, 1.75, 6.731], [6.755, 5.609, 5.279], [3.096, 4.719, 12.526], [4.438, 7.811, 9.447], [10.026, 8.776, 5.285], [5.055, 3.831, 6.02], [3.792, 9.117, 11.624], [8.419, 1.352, 10.136], [8.08, 2.36, 7.726], [4.453, 8.938, 13.085], [9.684, 5.72, 11.508], [9.445, 7.278, 11.976], [10.437, 7.407, 7.484], [4.295, 4.189, 15.0], [5.292, 5.45, 5.952], [2.692, 6.386, 6.303], [2.397, 0.37, 9.286], [8.342, 5.941, 8.912], [5.532, 10.014, 13.603], [9.615, 5.643, 9.864], [0.071, 2.704, 6.645], [8.96, 0.892, 5.668], [2.496, 6.89, 10.927], [1.178, 0.467, 12.033], [10.301, 1.336, 12.04], [9.828, 8.767, 11.501], [9.948, 10.167, 6.136], [8.339, 5.241, 7.471], [8.464, 3.611, 5.453], [7.347, 1.688, 8.985], [8.638, 9.827, 11.833], [0.703, 9.393, 12.117], [0.661, 6.632, 16.388], [4.161, 2.634, 6.638], [5.199, 0.071, 7.786], [8.218, 5.172, 5.852], [0.951, 0.298, 6.133], [2.693, 2.35, 5.966], [10.4, 7.28, 5.853], [2.547, 5.174, 7.397], [3.906, 0.121, 8.765], [10.151, 8.761, 9.917], [8.208, 7.57, 8.753], [5.4, 6.366, 7.319], [3.919, 6.022, 5.269], [6.625, 0.3, 8.494], [1.715, 1.569, 8.295], [2.118, 4.442, 9.955], [4.995, 1.237, 6.66], [9.597, 8.398, 8.484], [3.162, 4.442, 8.724], [3.12, 7.67, 7.197], [1.366, 6.71, 5.452], [5.91, 4.302, 10.009], [9.626, 4.404, 16.313], [1.84, 9.818, 24.726], [1.841, 6.32, 24.731], [2.546, 3.728, 20.424], [2.174, 2.542, 18.966], [1.838, 2.818, 24.727], [4.921, 3.374, 16.723], [1.712, 4.065, 14.832], [5.572, 1.057, 20.399], [0.311, 8.324, 18.911], [3.798, 1.388, 19.341], [5.353, 4.359, 18.839], [8.442, 6.192, 20.016], [4.245, 4.57, 22.717], [3.207, 9.124, 14.245], [9.495, 4.576, 22.716], [2.991, 8.069, 24.302], [5.572, 2.129, 14.308], [3.31, 8.899, 19.436], [9.498, 8.068, 22.718], [5.384, 2.941, 21.129], [2.987, 1.069, 24.299], [6.766, 1.071, 22.914], [2.058, 7.291, 18.796], [0.405, 9.818, 23.197], [5.656, 6.32, 23.201], [6.86, 8.917, 17.924], [9.538, 8.082, 20.46], [9.492, 1.075, 22.714], [1.52, 4.57, 22.912], [9.531, 9.822, 24.665], [9.529, 2.823, 24.667], [3.205, 6.453, 20.253], [9.533, 6.32, 24.673], [5.726, 7.503, 18.83], [10.365, 9.868, 21.072], [3.791, 10.32, 17.868], [9.961, 4.804, 20.24], [6.77, 4.572, 22.911], [8.58, 3.934, 18.762], [6.819, 2.139, 16.801], [1.71, 0.559, 18.146], [4.241, 1.07, 22.717], [7.092, 6.32, 24.73], [4.282, 9.821, 24.675], [2.347, 8.744, 17.169], [3.616, 7.581, 15.933], [8.237, 1.071, 24.299], [5.734, 10.437, 18.66], [4.282, 6.318, 24.67], [8.241, 8.069, 24.301], [1.525, 8.07, 22.911], [2.988, 4.568, 24.301], [7.089, 2.822, 24.728], [6.772, 8.069, 22.913], [5.652, 2.821, 23.201], [7.091, 9.819, 24.728], [9.366, 1.058, 20.505], [7.506, 1.417, 20.303], [5.653, 9.819, 23.202], [7.862, 7.092, 17.468], [5.519, 9.707, 21.152], [0.402, 2.82, 23.198], [9.561, 0.91, 18.487], [8.239, 4.571, 24.3], [1.516, 1.069, 22.91], [4.29, 4.617, 20.623], [0.404, 6.321, 23.201], [10.439, 2.793, 20.752], [4.658, 7.927, 20.564], [4.247, 8.076, 22.72], [4.279, 2.82, 24.669], [0.674, 5.309, 11.936], [8.988, 2.64, 17.144], [0.389, 9.995, 17.157], [5.607, 6.194, 21.114], [6.988, 5.65, 18.393], [4.898, 9.172, 16.636], [7.343, 9.941, 16.132], [5.74, 6.727, 14.135], [7.691, 1.731, 12.621], [6.541, 4.748, 16.726], [8.017, 3.336, 14.73], [9.658, 1.332, 15.968], [8.645, 4.701, 12.159], [6.573, 5.716, 13.783], [6.204, 0.674, 15.256], [2.843, 6.364, 14.565], [0.755, 5.436, 18.792], [1.623, 10.473, 15.443], [3.089, 6.269, 17.374], [1.14, 4.888, 16.674], [2.312, 10.246, 14.334], [8.118, 9.061, 19.466], [9.746, 8.987, 16.258], [7.066, 3.767, 13.237], [0.574, 3.013, 17.737], [0.262, 6.439, 21.099], [4.385, 1.364, 16.562], [2.144, 9.233, 9.546], [3.06, 3.566, 17.54]]}, "structure_after_r2SCAN": {"cell_angstrom": [10.5, 10.5, 30.0], "elements": "O Si O Si O O O Si Si Si Si O O O O O O O Si O O O O O O O O Si Si O O O Si Si Si Si O O O O O Si O Si Si O O Si O O O Si Si Si O O Si O O O O O O O O O O Si Si O O Si O O O O Hf O Hf O Hf O O O O O O O Hf O O O O Hf O Hf Hf Hf Hf Hf O O O O O O O O Hf Hf O O O O O O O O Hf Hf O O Hf O Hf O O Hf O Hf O Hf O O Hf O Hf O Hf Hf O Hf O O O U U O U O O B O O O O O O U O O O O U B O O U O O O O O", "tags": "11100011011101111000110011011101001011001111000111100000000100000100000112211211111112122112122122112222121111211122211212222222211211212212112211111111111111111111111111111", "positions_angstrom": [[4.838, 7.625, 13.43], [2.086, 5.385, 11.302], [6.241, 2.833, 9.421], [8.991, 2.382, 6.372], [5.299, 9.043, 7.272], [9.316, 6.219, 5.286], [2.006, 0.758, 13.369], [8.721, 1.095, 11.681], [4.609, 7.704, 7.855], [3.077, 8.267, 10.301], [2.991, 4.881, 14.144], [2.111, 0.999, 10.754], [9.418, 9.768, 7.634], [5.823, 4.121, 11.612], [7.046, 5.385, 9.684], [5.347, 7.079, 15.657], [4.506, 4.996, 9.5], [3.86, 3.095, 8.16], [1.38, 1.75, 6.731], [6.755, 5.609, 5.279], [3.08, 4.887, 12.509], [4.383, 7.811, 9.44], [10.026, 8.776, 5.285], [5.055, 3.831, 6.02], [3.654, 9.104, 11.565], [8.383, 1.397, 10.125], [8.08, 2.36, 7.726], [4.206, 9.073, 13.066], [9.658, 5.819, 11.532], [9.487, 7.384, 11.996], [10.437, 7.407, 7.484], [4.36, 4.423, 14.916], [5.292, 5.45, 5.952], [2.692, 6.386, 6.303], [2.404, 0.4, 9.279], [8.342, 5.941, 8.912], [5.171, 10.274, 13.456], [9.602, 5.682, 9.893], [0.071, 2.704, 6.645], [8.96, 0.892, 5.668], [2.334, 6.927, 10.817], [1.145, 0.609, 11.997], [10.292, 1.488, 11.925], [9.808, 8.885, 11.506], [9.948, 10.167, 6.136], [8.339, 5.241, 7.471], [8.464, 3.611, 5.453], [7.322, 1.701, 8.972], [8.639, 9.959, 11.879], [0.698, 9.525, 12.069], [0.406, 6.898, 16.172], [4.161, 2.634, 6.638], [5.199, 0.071, 7.786], [8.218, 5.172, 5.852], [0.951, 0.298, 6.133], [2.693, 2.35, 5.966], [10.4, 7.28, 5.853], [2.547, 5.174, 7.397], [3.906, 0.121, 8.765], [10.098, 8.824, 9.921], [8.208, 7.57, 8.753], [5.4, 6.366, 7.319], [3.919, 6.022, 5.269], [6.625, 0.3, 8.494], [1.715, 1.569, 8.295], [2.117, 4.435, 9.96], [4.995, 1.237, 6.66], [9.597, 8.398, 8.484], [3.162, 4.442, 8.724], [3.12, 7.67, 7.197], [1.366, 6.71, 5.452], [5.895, 4.319, 9.982], [9.654, 4.573, 16.077], [1.828, 10.124, 24.632], [1.829, 6.626, 24.636], [2.467, 4.052, 20.2], [2.182, 2.828, 18.733], [1.826, 3.123, 24.632], [4.982, 3.711, 16.703], [1.735, 4.057, 14.8], [5.574, 1.337, 20.206], [0.353, 8.713, 18.918], [3.793, 1.634, 19.177], [5.219, 4.694, 18.724], [8.496, 6.5, 19.999], [4.233, 4.876, 22.623], [2.847, 9.153, 14.109], [9.483, 4.881, 22.621], [2.979, 8.374, 24.208], [5.532, 2.33, 14.196], [3.338, 9.195, 19.363], [9.486, 8.373, 22.623], [5.338, 3.205, 20.994], [2.976, 1.374, 24.205], [6.754, 1.376, 22.819], [2.037, 7.56, 18.793], [0.393, 10.124, 23.103], [5.644, 6.625, 23.107], [7.229, 9.222, 17.904], [9.61, 8.373, 20.487], [9.48, 1.38, 22.62], [1.508, 4.876, 22.818], [9.519, 10.128, 24.571], [9.517, 3.128, 24.572], [3.245, 6.768, 20.202], [9.521, 6.625, 24.578], [5.832, 7.912, 18.697], [10.409, 10.194, 21.014], [3.733, 10.515, 17.776], [10.057, 5.088, 20.072], [6.758, 4.877, 22.817], [8.542, 4.291, 18.695], [6.738, 2.385, 16.8], [1.777, 0.942, 17.694], [4.229, 1.375, 22.622], [7.08, 6.625, 24.635], [4.27, 10.126, 24.58], [2.272, 9.019, 17.117], [3.485, 7.826, 15.798], [8.225, 1.376, 24.204], [5.749, 10.607, 18.428], [4.27, 6.623, 24.576], [8.229, 8.375, 24.207], [1.513, 8.375, 22.816], [2.976, 4.873, 24.206], [7.077, 3.127, 24.634], [6.76, 8.374, 22.818], [5.64, 3.127, 23.106], [7.079, 10.124, 24.633], [9.36, 1.378, 20.467], [7.504, 1.713, 20.103], [5.641, 10.124, 23.107], [7.916, 7.252, 17.479], [5.539, 10.03, 21.034], [0.39, 3.126, 23.103], [9.678, 1.202, 18.466], [8.227, 4.876, 24.206], [1.504, 1.375, 22.816], [4.215, 4.896, 20.561], [0.392, 6.626, 23.107], [10.38, 3.114, 20.747], [4.719, 8.239, 20.459], [4.235, 8.381, 22.625], [4.267, 3.125, 24.575], [0.623, 5.303, 11.957], [8.87, 2.97, 17.048], [0.248, 10.252, 17.186], [5.648, 6.463, 20.956], [6.95, 5.942, 18.486], [4.595, 9.661, 16.144], [7.138, 10.132, 15.962], [5.629, 6.859, 14.337], [7.738, 1.958, 12.601], [6.691, 4.976, 16.788], [7.897, 3.542, 14.766], [9.597, 1.612, 15.972], [8.554, 4.878, 12.212], [6.476, 5.931, 13.847], [5.819, 0.796, 15.254], [2.595, 6.381, 14.68], [0.728, 5.864, 18.631], [0.875, 10.035, 15.106], [2.958, 6.586, 17.298], [1.105, 5.226, 16.472], [1.859, 10.163, 14.208], [8.185, 9.425, 19.56], [9.12, 9.37, 16.994], [6.978, 3.931, 13.244], [0.461, 3.428, 17.785], [0.337, 6.735, 20.985], [4.292, 1.719, 16.476], [2.074, 9.275, 9.471], [3.021, 3.904, 17.362]]}, "run_times": ["melt and quench of 2 cells with the learned potential PET-MAD, 64 runs (173 atoms): 2,401 to 6,276 s each on 4 vCPUs (AMD EPYC, Intel Xeon).", "r²SCAN relaxation, 126 runs (173 atoms): 574 to 7,458 s each on 16 vCPUs (AMD EPYC, Intel Xeon).", "HSE06 single point, 4 runs (173 atoms): 693 to 2,666 s each on 16 vCPUs (AMD EPYC, Intel Xeon)."]}